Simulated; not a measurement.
{"formula": "TiNb2Bi", "space_group": "Cmcm", "property": "magnetic moments under pressure", "method": {"name": "r²SCAN, from cells of slightly less and more volume with the shape and atoms relaxed, at 0 K", "program": "dft", "known_error": "In our tests of r²SCAN on three strongly magnetic metals, the net moment's fall with pressure was within 12% of the measured one in two of them, but three times too small in YFe₂, and in 29 crystals whose d ln m/d ln V was 1 or more, another meta-GGA found no magnetic order in half, and typically differed by a factor of two in the rest."}, "notes": ["The values leave out spin–orbit coupling."], "caution": "The crystal's structure or ground state is in some doubt; see the notes after the results.", "values": {"log_moment_slope_with_log_volume": 3.7, "hydrostatic_bulk_modulus_GPa": 110}, "structure": {"cell": {"a": 3.604, "b": 19.33, "c": 4.608}, "sites": [["Ti", "4c", 0, 0.1749, 0.25], ["Nb", "4c", 0, 0.563, 0.25], ["Nb", "4c", 0, 0.9479, 0.25], ["Bi", "4c", 0, 0.3267, 0.25]], "relaxed_in": "r²SCAN", "starting_structure": "a calculated one from the Alexandria database"}, "ground_state": {"method": "r²SCAN", "program": "dft", "energy_above_hull_meV_per_atom": 19, "magnetic_order": "antiferromagnetic"}, "notes_on_the_results": {"notes": ["With 2% less and more volume (steps of 0.02 in ln V), and the shape and atoms relaxed, in the same magnetic order, the pressure changes by +2.32 and −2.10 GPa, which is a bulk modulus of 110 GPa. Each 1% of volume changes a by 0.40%, b by 0.25% and c by 0.36%.", "The integral of the spin density's size, which is 0.31 μB per atom, changes by −7.90% when squeezed and by +6.92% when stretched, so d ln m/d ln V is 3.70.", "The remaining notes are on the crystal's structure and ground state.", "Only some starts reach its moments, and DFT often gives such a metal moments that the real one lacks, so this one's may not be real.", "In its magnetic order, a distortion strains the crystal by up to 0.3% and shifts atoms by up to 0.03 Å, which is averaged out in the structure that is given."]}, "run_times": {"this_property": ["r²SCAN relaxation in a fixed cell, 9 runs (16 atoms, 280 k-points, spin-polarised): from 62 s (2 steps) to 3.8 min (4 steps) on 16 vCPUs, summing to 15 min."]}}